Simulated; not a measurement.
{"formula": "Fe2Al", "space_group": "Immm", "property": "relaxed structure and formation energy", "method": {"name": "r²SCAN", "program": "dft", "known_error": "On magnetic metals in our tests, it missed measured formation enthalpies by 0.08 eV per atom and volumes by 2% on average. Its competing phases and elements may have used any of our builds. Put on one zero, their energies agreed within 0.13 meV per atom in nine of ten, but about one magnetic run in fifty ended in another state."}, "notes": ["DFT took every step of the relaxation. No distortion of lower symmetry was looked for, except any that an order of spins or orbitals brings, so the crystal may be unstable against one.", "The hull is built from a list of measured and predicted phases of these elements, in the same method. Most of those were relaxed by a learned potential and then loosely by DFT, which in a few left the potential's cell as it was.", "In our tests the cohesive energies of 22 transition metals missed by 0.4 eV per atom on average, and a compound carries its elements' errors in proportion.", "The states at the Fermi level are averaged over about 0.1 eV.", "The formation energy is relative to ferromagnetic bcc Fe and fcc Al.", "r²SCAN puts the magnetic metals Cr, Fe and Co too low in energy beside many of their compounds, so one that has been made can seem unstable, most of all where that element is among its competing phases. In our tests, the formation energies of CoSb, Co₂P, Zr₂Co, HfCo₂, FeGe, FeSi and Cr₃Si lay about 0.1 to 0.2 eV per atom above measured ones, but those of Pt's alloys with Cr or Fe (CrPt₃, FePt, FePt₃ and Fe₃Pt) lay about as far below.", "r²SCAN can give a metal moments that are too large, or that the real one lacks, and can choose the wrong order."], "structure": {"cell": {"a": 2.558, "b": 3.805, "c": 7.673}, "sites": [["Fe", "4i", 0, 0, 0.3361], ["Al", "2a", 0, 0, 0]], "relaxed_in": "r²SCAN", "before_relaxation": {"source": "a calculated one from the Alexandria database", "space_group": "Immm", "cell": {"a": 2.578, "b": 3.748, "c": 7.663}, "sites": [["Fe", "4i", 0, 0, 0.3357], ["Al", "2a", 0, 0, 0]]}}, "values": {"formation_energy_eV_per_atom": -0.146, "energy_above_hull_meV_per_atom": 81, "cohesive_energy_eV_per_atom": 4.45, "band_gap_eV": 0.0, "states_at_fermi_level_per_eV_per_atom": 0.44, "unenhanced_sommerfeld_coefficient_mJ_per_K2_per_mol_of_atoms": 1.04, "density_g_per_cm3": 6.17, "volume_Å3_per_atom": 12.45, "magnetic_order": "ferromagnetic", "kind_of_order_is_decided_in_this_method": true, "net_moment_μB_per_formula_unit": 4.95, "dimensions_of_bonding": 3, "is_polar": false, "nearest_neighbours_Å": {"Fe–Fe": 2.51, "Al–Al": 2.56}, "neighbours": {"Fe": "7 Fe (1 at 2.51, 2 at 2.56 and 4 at 2.65 Å) and 5 Al (1 at 2.58 and 4 at 2.61 Å) [cuboctahedron]", "Al": "2 Al at 2.56 Å and 10 Fe (2 at 2.58 and 8 at 2.61 Å) [cuboctahedron]"}, "lowest_mixture_of_other_formulas": [{"formula": "Fe3Al", "space_group": "R-3m", "share_of_atoms": 0.741, "formation_energy_eV_per_atom": -0.188, "structure_is_from": "our own calculations"}, {"formula": "Fe3Al4", "space_group": "C2/m", "share_of_atoms": 0.259, "formation_energy_eV_per_atom": -0.251, "structure_is_by_analogy": true}], "energy_above_that_mixture_meV_per_atom": 58, "lower_form_from_a_second_start": {"space_group": "I4/mmm", "cell": {"a": 3.019, "c": 8.163}, "sites": [["Fe", "4e", 0, 0, 0.3253], ["Al", "2a", 0, 0, 0]]}}, "notes_on_the_results": {"notes": ["Started from a learned potential's guess instead, DFT relaxes the crystal into another form, with space group I4/mmm and 12.40 Å³ per atom, which is 54 meV per atom lower. That form is ferromagnetic, with moments of up to 2.61 μB within atomic spheres.", "Neighbours in that form: Fe has 5 Fe (4 at 2.46 and 1 at 2.85 Å) and 5 Al (4 at 2.57 and 1 at 2.66 Å). Al has 10 Fe (8 at 2.57 and 2 at 2.66 Å) and 4 Al at 3.02 Å.", "The other values and the later notes are of the crystal, and not of that form.", "The crystal lies 81 meV per atom above another structure of this formula, one from Alexandria in space group P-3m1. That structure has a formation energy of −0.227 eV per atom and 12.3 Å³ per atom, and is listed with 3 atoms in its primitive cell. On its own mesh of k-points, that structure's gap is zero in r²SCAN."]}, "run_times": {"relaxation_and_ground_state": ["The learned potential PET-OMat, first guess at the structure, which DFT may not use (3 atoms): 11 s on 4 vCPUs (AMD EPYC).", "r²SCAN single point, 27 runs: from 5 s (3 atoms, 243 k-points, spin-polarised) to 25 s (12 atoms, 288 k-points, spin-polarised, light settings) on 4 vCPUs (Intel Xeon), summing to 6.5 min.", "r²SCAN single point, 3 runs (spin-polarised): from 10 s (12 atoms, 600 k-points) to 15 s (12 atoms, 432 k-points, light settings) on 16 vCPUs, summing to 38 s.", "r²SCAN relaxation, 5 runs (3 atoms, spin-polarised): from 12 s (432 k-points, 5 steps) to 58 s (1,125 k-points, 12 steps) on 4 vCPUs (Intel Xeon), summing to 2.2 min.", "r²SCAN relaxation, 11 runs (spin-polarised): from 7 s (6 atoms, 528 k-points, 8 steps) to 50 s (12 atoms, 300 k-points, 7 steps) on 16 vCPUs, summing to 3.7 min.", "r²SCAN single point (6 atoms, 588 k-points, spin-polarised, light settings): 74 s on 4 vCPUs (Intel Xeon).", "r²SCAN single point with band energies (3 atoms, 5,184 k-points, bands at 814 k-points, spin-polarised): 22 s on 16 vCPUs (Intel Xeon).", "Together these used 1.9 vCPU-hours."]}}